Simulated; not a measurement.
{"formula": "Ag5Zn2Ga12", "space_group": "C2/m", "property": "plasma frequency and Fermi velocity", "method": {"name": "r²SCAN", "program": "The DFT code and BoltzTraP2 26.3.1", "known_error": "In our tests on 28 metals, its plasma frequencies missed the measured ones by 13% in the median and were mostly too high, most of all in the magnets Fe and FeSn, at 1.7 and 2.6 times the measured."}, "notes": ["BoltzTraP2 interpolated the bands from 3851 irreducible k-points. The sums over the Fermi surface are at 300 K, without spin–orbit coupling. The plasma frequency is Drude's, unscreened. All electrons are taken to have one mean free path λ, which isn't calculated. Correlations that make electrons heavier are left out."], "values": {"plasma_frequency_eV": 4.7, "rms_fermi_velocity_1e5_m_per_s": 7.39, "resistivity_times_mean_free_path_1e-16_ohm_m2": 17.5, "lowest_plasma_frequency_eV": 3.91, "highest_plasma_frequency_eV": 5.41, "resistivity_times_mean_free_path_along_best_axis_1e-16_ohm_m2": 13.8, "resistivity_times_mean_free_path_along_worst_axis_1e-16_ohm_m2": 23.4}, "structure": {"cell": {"a": 15.155, "b": 5.484, "c": 8.644, "beta": 100.96}, "sites": [["Ag", "2a", 0, 0, 0], ["Ag", "4i", 0.2991, 0, 0.109], ["Ag", "4i", 0.3731, 0, 0.6191], ["Zn", "4h", 0, 0.2562, 0.5], ["Ga", "4i", 0.0774, 0, 0.7425], ["Ga", "4i", 0.4788, 0, 0.1589], ["Ga", "8j", 0.1465, 0.2489, 0.1201], ["Ga", "8j", 0.2071, 0.2416, 0.6266]], "relaxed_in": "r²SCAN", "starting_structure": "a calculated one from the Alexandria database"}, "ground_state": {"method": "r²SCAN", "program": "dft", "energy_above_hull_meV_per_atom": 133, "magnetic_order": "none"}, "notes_on_the_results": {"notes": ["The plasma frequency is 5.41 eV along b, 4.67 normal to the bc plane and 3.91 along c, with a root mean square of 4.70. On their own k-mesh, these sums have 0.29 states per eV and atom at the Fermi level.", "The resistivity times λ is 13.8 × 10⁻¹⁶ Ω m² along b, 17.6 at 5° from a and 23.4 at 5° from the normal to the ab plane, with a harmonic mean of 17.5."]}, "run_times": {"this_property": ["r²SCAN single point with band energies, 13 runs (19 atoms, 162 k-points): from 31 s (bands at 64 k-points) to 3.5 min (bands at 963 k-points) on 16 vCPUs, summing to 22 min.", "BoltzTraP2, band interpolation and Boltzmann transport, 4 runs (19 atoms): from 3 s (9 bands, 64 irreducible k-points) to 13 s (10 bands, 1,307 irreducible k-points) on 4 vCPUs (AMD EPYC), summing to 27 s.", "BoltzTraP2, band interpolation and Boltzmann transport (19 atoms, 10 bands, 3,851 irreducible k-points): 35 s on 32 vCPUs (AMD EPYC).", "Together these used 6.1 vCPU-hours."]}}